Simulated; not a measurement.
{"formula": "CsKCuSb", "space_group": "Cmcm", "property": "spin–orbit splittings at the band edges", "method": {"name": "r²SCAN with spin–orbit coupling", "program": "dft", "known_error": "In our tests on 11 semiconductors with no atom heavier than tellurium, r²SCAN's split-off energies were typically 5% under the measured ones (in Carrier and Wei, arXiv:cond-mat/0403409), while its gaps are usually too narrow, and its spin splittings have had only one test against measurement (Sakano et al., arXiv:1205.3005)."}, "notes": ["The bands, and so the gap, were made self-consistent with spin–orbit coupling, with no atom moved.", "The crystal has an inversion, which with time reversal keeps every level twofold, so no band's spins are split.", "Coordinates of k are in the reciprocal axes of the conventional cell.", "The remaining notes are on the crystal's structure and ground state.", "Without spin–orbit coupling, a narrow gap in r²SCAN+rVV10 of a compound of Sb, Te, Hg or Tl can be too wide as well as too narrow."], "structure": {"cell": {"a": 6.087, "b": 14.523, "c": 6.273}, "sites": [["Cs", "4c", 0, 0.4191, 0.25], ["K", "4c", 0, 0.7624, 0.25], ["Cu", "4a", 0, 0, 0], ["Sb", "4c", 0, 0.1325, 0.25]], "relaxed_in": "r²SCAN+rVV10", "starting_structure": "a guess, made by putting other elements into a known structure and scaling its cell"}, "values": {"r²SCAN_gap_without_the_coupling_eV": 0.82, "r²SCAN_gap_with_the_coupling_eV": 0.82, "valence_top_at": "zone-boundary point k = (0, 1, 0)", "conduction_bottom_at": "Γ", "valence_spin_splitting_meV": 0, "valence_spin_splitting_coefficient_α_eV_Å": 0, "conduction_spin_splitting_meV": 0, "conduction_spin_splitting_coefficient_α_eV_Å": 0}, "ground_state": {"method": "r²SCAN+rVV10", "program": "dft", "energy_above_hull_meV_per_atom": 34, "magnetic_order": "none"}, "notes_on_the_results": {"notes": ["Without the coupling, neither edge is a threefold level that lies clear of the other bands, so no split-off energy is given.", "The remaining notes are on the crystal's structure and ground state.", "The crystal's relaxation began in space group P2_1/m with 8 atoms in the primitive cell, and ended within 0.03 Å of the higher symmetry of space group Cmcm."]}, "run_times": {"this_property": ["r²SCAN single point, 2 runs (8 atoms): 13 s (36 k-points) and 28 s (150 k-points) on 4 vCPUs (Intel Xeon).", "r²SCAN single point with band energies (8 atoms, 90 k-points, bands at 162 k-points): 21 s on 16 vCPUs (Intel Xeon).", "r²SCAN single point with band energies, 2 runs (8 atoms, 90 k-points): 21 s (bands at 21 k-points) and 21 s (bands at 10 k-points) on 4 vCPUs (Intel Xeon).", "r²SCAN+SOC single point with band energies (8 atoms, 60 k-points, with a search for the band edges over many further k-points): 29 s on 16 vCPUs (Intel Xeon).", "Together these used 19 vCPU-minutes."]}}